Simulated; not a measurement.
{"material": "amorphous SiO₂/largely crystalline HfO₂ with an oxide layer of 75% Ge and 25% Zr", "family": "dipole layers between amorphous silica and largely crystalline hafnia", "design": {"dopant": "Zr", "codopant": "Ge", "share": 75}, "added_cations_1e14_per_cm2": {"Ge": 5.44, "Zr": 1.81}, "method": "Learned potentials made this structure. NEP89 quenched the two films, and PET-MAD relaxed them, and then, with every mass set to 25 u, melted the middle of the stack at 5000 K, held it at 3200 K for 4.5 ps, cooled it to 1400 K in 9 ps and then to 100 K, and relaxed it. r²SCAN at 500 eV (PAW, Γ point, dipole correction) then relaxed it for up to 12 steps, towards 0.12 eV/Å. Atoms tagged 0 stayed where the potentials put them, and those tagged 2 moved as one body. The undoped stacks' and crystalline oxides' values were calculated beforehand in the DFT code, with the same PAW files. A threshold shift is the vacuum step of a blank, which is the same stack with a layer of HfO₂, less this stack's.", "check_against_measurements": "This method missed its check: for six elements, differences between mean shifts were 0.32 V off, where 0.25 was allowed and predicting no change gives 0.44. That supports a large change's direction, and not its size. The other quantities are unchecked. No measured shift was compared for Ge. No measured shift was compared for Zr.", "limits": "There is no silicon channel, gate metal or fixed charge, and the layer was put at the interface by hand. The potentials have no explicit long-range electrostatics. PET-MAD's energies favour large dipoles more than r²SCAN's do, so it probably exaggerates differences between layers. The slab's free faces can set its gap. The melt's height is fixed by an assumed volume for each oxide, which the added thickness mostly repeats.", "note": "This is one small glass. Its step scatters from glass to glass by 0.6 to 1.2 V, depending on the layer, so only the mean of many is a prediction. A state's shares are as the DFT code divides it among the atoms, and another division would give other shares.", "zero_of_the_shifts": "The blank only adds HfO₂ to HfO₂, which should shift nothing, yet its vacuum step lies 0.26 ± 0.05 V from that of the stack with no layer, for an unknown cause. So the zero of these shifts is unsure by about that much, and those from the blank were mostly more negative than the measured ones. This layer's mean shift is negative from the blank and positive from the stack with no layer, so the calculation doesn't show which way it moves a threshold.", "threshold_shift_of_all_cells_V": {"mean": -0.076, "standard_error": 0.07, "cells": 124, "mean_from_the_stack_with_no_layer": 0.179}, "r2SCAN": {"vacuum_step_hafnia_less_silica_eV": -0.208, "slab_gap_eV": 3.195, "highest_filled_state_shares": {"O": 0.95, "Si": 0.0, "Hf": 0.05, "Ge": 0.0, "Zr": 0.0}, "lowest_empty_state_shares": {"O": 0.58, "Si": 0.07, "Hf": 0.02, "Ge": 0.33, "Zr": 0.01}, "threshold_shift_V": -1.432, "largest_force_left_eV_per_angstrom": 0.079, "dopants": {"Ge": {"effective_coordination_number": 4.11, "oxygen_bond_angstrom": 1.764, "share_of_its_oxygens_on_Si": 0.61, "share_of_its_oxygens_on_Hf": 0.35}, "Zr": {"effective_coordination_number": 4.92, "oxygen_bond_angstrom": 2.085, "share_of_its_oxygens_on_Si": 0.18, "share_of_its_oxygens_on_Hf": 0.82}}, "Si_O_Si_bridges": 39, "oxygens_on_one_Si": 18, "O_O_bonds": 0}, "HSE06_on_that_structure": {"vacuum_step_hafnia_less_silica_eV": -0.222, "slab_gap_eV": 4.301}, "structure_from_the_learned_potentials": {"cell_angstrom": [10.5, 10.5, 29.0], "elements": "O O Si O Si O Si O O O O Si O Si O O Si O O O O O O Si O O O O Si O O O Si Si Si O O Si O O Si O Si O O Si Si O O Si O Si Si O Si Si O O O O O O O O O O O Si O O Si Si O O Hf Hf O O O Hf Hf O O O O Hf Hf O Hf O Hf Hf O O O O O O O Hf Hf O O O O O O O O O Hf Hf O O O Hf Hf O O Hf O Hf O O O O Hf O Hf Hf O Hf Hf O O O O O Hf O Hf O O O Ge O Zr Ge Ge O O O Ge O O O O O O Ge O O Zr O Ge O O O", "tags": "000011001110110101010000001100001000010110110011101011110100011001001010111221221112122122212111212211112111122112121222212221112221122212121221111111111111111111111111", "positions_angstrom": [[2.664, 7.051, 7.389], [5.564, 3.476, 7.861], [6.219, 0.589, 6.89], [2.446, 10.055, 8.8], [4.312, 6.927, 13.651], [4.55, 3.483, 10.302], [6.163, 3.412, 6.36], [1.375, 8.033, 5.356], [4.088, 10.358, 13.51], [6.578, 7.071, 10.03], [2.186, 9.725, 11.85], [8.824, 4.387, 7.178], [5.181, 6.878, 12.271], [7.199, 0.375, 14.912], [7.292, 1.156, 8.003], [0.08, 7.724, 12.079], [5.41, 6.345, 5.867], [4.016, 7.071, 9.767], [6.736, 7.254, 5.557], [0.165, 9.928, 9.948], [0.376, 8.959, 7.608], [8.032, 5.595, 7.858], [9.531, 3.603, 8.418], [0.558, 3.048, 8.44], [3.46, 4.846, 8.439], [6.916, 9.828, 6.156], [7.85, 0.798, 16.408], [9.009, 1.532, 10.123], [0.179, 8.973, 6.009], [4.008, 6.889, 5.172], [3.392, 2.081, 8.461], [5.607, 4.732, 5.543], [0.914, 3.558, 14.34], [7.649, 8.38, 6.348], [3.836, 6.4, 8.316], [9.908, 4.815, 6.037], [5.872, 1.86, 5.893], [9.429, 0.05, 10.704], [5.21, 6.528, 7.465], [1.205, 7.62, 9.714], [5.169, 2.286, 11.17], [7.77, 8.082, 7.958], [5.19, 7.564, 10.781], [0.435, 5.366, 11.121], [9.162, 8.438, 5.71], [3.307, 0.58, 7.838], [7.838, 6.845, 8.97], [5.905, 3.048, 12.411], [8.236, 3.304, 16.73], [0.934, 4.253, 5.932], [4.717, 5.545, 14.491], [4.21, 3.451, 8.724], [7.566, 0.934, 9.573], [4.016, 1.18, 11.408], [1.142, 9.096, 8.994], [3.759, 10.164, 11.948], [0.987, 2.714, 5.31], [0.972, 3.032, 12.8], [1.383, 4.032, 7.461], [1.86, 5.415, 5.299], [4.829, 0.07, 7.586], [0.898, 2.951, 10.036], [10.292, 1.672, 17.936], [2.594, 0.757, 6.383], [7.766, 3.491, 6.378], [6.331, 1.533, 10.365], [0.278, 0.039, 5.503], [2.464, 6.873, 5.769], [4.76, 9.128, 11.14], [0.528, 1.597, 7.692], [0.092, 6.884, 10.668], [1.073, 1.298, 6.162], [10.129, 5.178, 17.621], [7.561, 4.476, 14.112], [6.599, 3.319, 18.007], [2.543, 8.731, 23.407], [1.072, 8.734, 22.013], [0.209, 5.061, 14.259], [9.043, 8.742, 21.806], [2.545, 1.73, 23.406], [9.211, 8.724, 19.613], [10.331, 10.433, 20.206], [4.805, 10.499, 20.1], [1.397, 10.483, 23.827], [10.333, 0.3, 15.851], [2.544, 5.228, 23.404], [10.46, 3.481, 22.291], [10.425, 3.42, 20.168], [7.797, 5.233, 23.391], [3.842, 6.98, 23.777], [5.207, 6.982, 22.301], [3.988, 1.806, 19.48], [3.841, 10.481, 23.782], [7.644, 7.553, 19.308], [7.968, 9.941, 10.206], [5.476, 1.555, 18.072], [9.044, 1.732, 21.809], [2.896, 10.023, 16.173], [1.076, 5.23, 22.008], [5.205, 10.482, 22.304], [4.164, 5.189, 19.466], [7.991, 9.601, 14.404], [2.213, 8.898, 18.741], [10.152, 9.026, 17.778], [3.789, 8.736, 21.821], [5.713, 0.064, 15.592], [4.939, 3.446, 20.209], [4.412, 6.122, 17.535], [7.945, 10.426, 19.222], [6.319, 8.733, 22.008], [5.208, 3.481, 22.3], [0.336, 5.27, 19.473], [2.331, 1.128, 18.75], [6.321, 1.73, 22.014], [10.334, 7.066, 20.153], [10.462, 6.982, 22.29], [6.531, 10.278, 17.894], [9.094, 6.985, 23.759], [6.651, 10.48, 23.826], [7.796, 8.733, 23.393], [9.047, 5.234, 21.806], [6.372, 7.03, 17.935], [1.397, 3.482, 23.828], [9.092, 10.485, 23.769], [3.793, 1.729, 21.82], [3.571, 3.612, 18.102], [3.876, 8.748, 19.676], [9.721, 7.057, 15.504], [7.799, 1.731, 23.397], [10.459, 10.485, 22.294], [3.841, 3.477, 23.776], [9.24, 8.972, 15.905], [9.344, 1.684, 19.74], [6.321, 5.233, 22.006], [6.652, 3.485, 23.822], [1.399, 6.979, 23.822], [5.193, 8.786, 18.094], [9.092, 3.483, 23.762], [1.141, 6.859, 14.539], [3.793, 5.228, 21.82], [3.447, 4.69, 16.432], [1.075, 1.733, 22.012], [6.653, 6.984, 23.82], [5.417, 3.74, 16.128], [9.448, 1.783, 16.419], [9.161, 6.867, 9.909], [9.244, 5.041, 15.938], [4.202, 9.714, 15.111], [0.666, 9.32, 12.638], [2.124, 6.187, 16.012], [7.7, 2.628, 19.399], [2.275, 3.514, 15.151], [6.224, 4.933, 15.178], [2.747, 6.928, 13.321], [4.706, 8.063, 14.759], [4.861, 7.026, 20.097], [9.893, 10.491, 12.263], [2.218, 5.541, 19.371], [7.523, 1.638, 13.954], [0.081, 3.678, 11.424], [7.488, 8.661, 16.922], [8.859, 3.507, 11.92], [1.392, 10.326, 17.603], [7.23, 5.943, 16.215], [7.547, 3.093, 12.992], [10.123, 2.985, 15.226], [0.719, 8.887, 14.322], [6.334, 5.111, 18.723]]}, "structure_after_r2SCAN": {"cell_angstrom": [10.5, 10.5, 29.0], "elements": "O O Si O Si O Si O O O O Si O Si O O Si O O O O O O Si O O O O Si O O O Si Si Si O O Si O O Si O Si O O Si Si O O Si O Si Si O Si Si O O O O O O O O O O O Si O O Si Si O O Hf Hf O O O Hf Hf O O O O Hf Hf O Hf O Hf Hf O O O O O O O Hf Hf O O O O O O O O O Hf Hf O O O Hf Hf O O Hf O Hf O O O O Hf O Hf Hf O Hf Hf O O O O O Hf O Hf O O O Ge O Zr Ge Ge O O O Ge O O O O O O Ge O O Zr O Ge O O O", "tags": "000011001110110101010000001100001000010110110011101011110100011001001010111221221112122122212111212211112111122112121222212221112221122212121221111111111111111111111111", "positions_angstrom": [[2.664, 7.051, 7.389], [5.564, 3.476, 7.861], [6.219, 0.589, 6.89], [2.446, 10.055, 8.8], [4.61, 6.968, 13.622], [4.598, 3.504, 10.293], [6.163, 3.412, 6.36], [1.375, 8.033, 5.356], [4.26, 10.241, 13.43], [6.655, 7.051, 9.985], [2.329, 9.766, 11.734], [8.824, 4.387, 7.178], [5.426, 6.968, 12.22], [7.52, 0.374, 14.809], [7.292, 1.156, 8.003], [0.197, 7.766, 12.008], [5.41, 6.345, 5.867], [4.085, 7.057, 9.764], [6.736, 7.254, 5.557], [0.167, 9.81, 9.951], [0.376, 8.959, 7.608], [8.032, 5.595, 7.858], [9.531, 3.603, 8.418], [0.558, 3.048, 8.44], [3.46, 4.846, 8.439], [6.916, 9.828, 6.156], [8.193, 0.832, 16.285], [9.139, 1.496, 10.019], [0.179, 8.973, 6.009], [4.008, 6.889, 5.172], [3.392, 2.081, 8.461], [5.607, 4.732, 5.543], [1.316, 3.594, 14.228], [7.649, 8.38, 6.348], [3.836, 6.4, 8.316], [9.908, 4.815, 6.037], [5.872, 1.86, 5.893], [9.497, 0.044, 10.709], [5.21, 6.528, 7.465], [1.303, 7.58, 9.647], [5.294, 2.356, 11.177], [7.77, 8.082, 7.958], [5.293, 7.591, 10.724], [0.557, 5.384, 11.069], [9.162, 8.438, 5.71], [3.307, 0.58, 7.838], [7.908, 6.843, 8.959], [6.069, 3.122, 12.395], [8.628, 3.314, 16.561], [0.934, 4.253, 5.932], [5.048, 5.563, 14.394], [4.21, 3.451, 8.724], [7.647, 0.952, 9.564], [4.187, 1.208, 11.416], [1.176, 9.062, 8.978], [3.907, 10.172, 11.878], [0.987, 2.714, 5.31], [1.272, 3.066, 12.69], [1.383, 4.032, 7.461], [1.86, 5.415, 5.299], [4.829, 0.07, 7.586], [0.999, 2.958, 9.989], [10.759, 1.702, 17.732], [2.594, 0.757, 6.383], [7.766, 3.491, 6.378], [6.484, 1.664, 10.36], [0.278, 0.039, 5.503], [2.464, 6.873, 5.769], [4.879, 9.167, 11.002], [0.528, 1.597, 7.692], [0.186, 6.89, 10.631], [1.073, 1.298, 6.162], [10.559, 5.15, 17.464], [7.878, 4.503, 13.973], [7.031, 3.337, 17.888], [3.14, 8.735, 23.201], [1.67, 8.738, 21.807], [0.636, 5.109, 14.15], [9.641, 8.746, 21.6], [3.142, 1.733, 23.2], [9.718, 8.713, 19.441], [10.919, 10.432, 19.954], [5.421, 10.488, 19.874], [1.994, 10.487, 23.621], [10.657, 0.342, 15.644], [3.141, 5.231, 23.198], [11.058, 3.485, 22.085], [10.992, 3.407, 19.975], [8.395, 5.237, 23.185], [4.439, 6.984, 23.57], [5.804, 6.986, 22.095], [4.5, 1.812, 19.33], [4.438, 10.484, 23.576], [8.112, 7.596, 19.159], [7.993, 9.978, 10.273], [5.951, 1.57, 17.905], [9.641, 1.736, 21.603], [3.228, 10.044, 16.106], [1.673, 5.234, 21.802], [5.802, 10.486, 22.097], [4.678, 5.189, 19.327], [8.31, 9.6, 14.295], [2.663, 8.868, 18.635], [10.599, 9.019, 17.59], [4.387, 8.74, 21.614], [6.027, 0.095, 15.441], [5.542, 3.443, 19.998], [4.876, 6.11, 17.372], [8.476, 10.451, 19.114], [6.916, 8.737, 21.801], [5.805, 3.485, 22.094], [0.834, 5.266, 19.285], [2.83, 1.109, 18.686], [6.919, 1.734, 21.808], [10.876, 7.078, 19.953], [11.06, 6.986, 22.083], [6.988, 10.3, 17.865], [9.692, 6.989, 23.553], [7.248, 10.484, 23.619], [8.394, 8.737, 23.186], [9.644, 5.238, 21.6], [6.818, 7.076, 17.791], [1.994, 3.486, 23.621], [9.69, 10.488, 23.563], [4.39, 1.732, 21.614], [4.069, 3.577, 17.994], [4.367, 8.768, 19.491], [10.094, 7.062, 15.43], [8.396, 1.735, 23.19], [11.056, 10.488, 22.088], [4.439, 3.481, 23.57], [9.631, 9.011, 15.746], [9.87, 1.694, 19.549], [6.919, 5.237, 21.8], [7.249, 3.489, 23.616], [1.997, 6.983, 23.616], [5.613, 8.802, 17.888], [9.689, 3.487, 23.556], [1.507, 6.892, 14.55], [4.39, 5.232, 21.614], [3.862, 4.687, 16.345], [1.672, 1.737, 21.805], [7.25, 6.988, 23.614], [5.833, 3.755, 16.0], [9.824, 1.805, 16.252], [9.254, 6.866, 9.861], [9.631, 5.046, 15.802], [4.533, 9.713, 15.053], [0.835, 9.341, 12.556], [2.525, 6.191, 15.972], [8.241, 2.652, 19.187], [2.696, 3.549, 15.001], [6.581, 4.994, 15.068], [3.052, 7.006, 13.271], [5.049, 8.058, 14.751], [5.376, 7.051, 19.882], [10.063, 10.54, 12.231], [2.719, 5.497, 19.138], [7.793, 1.614, 13.798], [0.267, 3.697, 11.403], [7.91, 8.714, 16.815], [9.059, 3.449, 11.813], [1.799, 10.327, 17.588], [7.63, 5.996, 16.056], [7.746, 3.1, 12.906], [10.528, 3.037, 15.106], [0.996, 8.906, 14.228], [6.811, 5.152, 18.559]]}, "run_times": ["melt and quench of 2 cells with the learned potential PET-MAD, 64 runs (168 atoms): 2,061 to 5,232 s each on 4 vCPUs (AMD EPYC, Intel Xeon).", "r²SCAN relaxation, 128 runs (168 atoms): 105 to 713 s each on 16 vCPUs (AMD EPYC, Intel Xeon).", "HSE06 single point, 3 runs (168 atoms): 410 to 518 s each on 16 vCPUs (AMD EPYC)."]}